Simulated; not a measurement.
{"formula": "ScPtCuAl", "space_group": "F-43m", "property": "relaxed structure and formation energy", "method": {"name": "r²SCAN", "program": "dft", "known_error": "On alloys and other crystals with few anions or none in our tests, it missed measured formation enthalpies by 0.05 eV per atom and volumes by 1.5% on average. Its competing phases and elements may have used any of our builds. Put on one zero, their energies agreed within 0.13 meV per atom in nine of ten, but about one magnetic run in fifty ended in another state."}, "notes": ["A learned potential took the relaxation's first steps, and DFT finished it. No distortion of lower symmetry was looked for, except any that an order of spins or orbitals brings, so the crystal may be unstable against one.", "The values with spin–orbit coupling rest on a further run, with no atom moved. All the others leave it out.", "The hull is built from a list of measured and predicted phases of these elements, in the same method. Most of those were relaxed by a learned potential and then loosely by DFT, which in a few left the potential's cell as it was.", "In our tests the cohesive energies of 22 transition metals missed by 0.4 eV per atom on average, and a compound carries its elements' errors in proportion.", "The states at the Fermi level are averaged over about 0.1 eV.", "The formation energy is relative to hcp Sc (ferromagnetic in r²SCAN, unlike the real metal; the moments lower that metal by about 40 meV per Sc atom), fcc Pt, fcc Cu and fcc Al.", "Our list of phases has no other structure of this formula, so none was compared."], "values": {"formation_energy_eV_per_atom": -0.855, "energy_above_hull_meV_per_atom": 70, "cohesive_energy_eV_per_atom": 5.15, "band_gap_eV": 0.0, "states_at_fermi_level_per_eV_per_atom": 0.43, "unenhanced_sommerfeld_coefficient_mJ_per_K2_per_mol_of_atoms": 1.01, "density_g_per_cm3": 8.93, "volume_Å3_per_atom": 15.37, "magnetic_order": "none", "formation_energy_with_spin_orbit_eV_per_atom": -0.846, "band_gap_with_spin_orbit_eV": 0.0, "states_at_fermi_level_with_spin_orbit_per_eV_per_atom": 0.43, "dimensions_of_bonding": 3, "is_polar": false, "nearest_neighbours_Å": {"Pt–Al": 2.71, "Sc–Cu": 2.71, "Sc–Pt": 2.71}, "neighbours": {"Sc": "4 Cu at 2.71 Å, 4 Pt at 2.71 Å and 6 Al at 3.13 Å", "Pt": "4 Sc at 2.71 Å, 4 Al at 2.71 Å and 6 Cu at 3.13 Å", "Cu": "4 Sc at 2.71 Å, 4 Al at 2.71 Å and 6 Pt at 3.13 Å", "Al": "4 Pt at 2.71 Å, 4 Cu at 2.71 Å and 6 Sc at 3.13 Å"}, "lowest_mixture_of_other_formulas": [{"formula": "ScPtAl", "space_group": "Pnma", "share_of_atoms": 0.75, "formation_energy_eV_per_atom": -1.232, "structure_is_by_analogy": true}, {"formula": "Cu", "share_of_atoms": 0.25}], "energy_above_that_mixture_meV_per_atom": 70}, "structure": {"cell": {"a": 6.265}, "sites": [["Sc", "4a", 0, 0, 0], ["Pt", "4c", 0.25, 0.25, 0.25], ["Cu", "4d", 0.75, 0.75, 0.75], ["Al", "4b", 0.5, 0.5, 0.5]], "relaxed_in": "r²SCAN", "before_relaxation": {"source": "a calculated one from the Open Quantum Materials Database", "space_group": "F-43m", "cell": {"a": 6.302}, "sites": [["Sc", "4a", 0, 0, 0], ["Pt", "4c", 0.25, 0.25, 0.25], ["Cu", "4d", 0.75, 0.75, 0.75], ["Al", "4b", 0.5, 0.5, 0.5]]}}, "notes_on_the_results": {"notes": ["No lower state came from starting with parallel or opposed spins."]}, "run_times": {"relaxation_and_ground_state": ["The learned potential PET-MAD, first guess at the structure, which DFT may not use (4 atoms): 13 s on 4 vCPUs (AMD EPYC).", "r²SCAN single point, 7 runs: from 5 s (4 atoms, 8×8×8 k-mesh, light settings) to 18 s (8 atoms, 256 k-points, spin-polarised, light settings) on 4 vCPUs (AMD EPYC), summing to 67 s.", "r²SCAN relaxation, 2 runs (4 atoms): 6 s (9×9×9 k-mesh, 2 steps) and 15 s (15×15×15 k-mesh, 4 steps) on 4 vCPUs (AMD EPYC).", "r²SCAN single point with band energies (4 atoms, 9×9×9 k-mesh, bands at 132 k-points): 8 s on 4 vCPUs (AMD EPYC).", "r²SCAN single point with density of states (4 atoms, 13×13×13 k-mesh): 12 s on 4 vCPUs (AMD EPYC).", "r²SCAN+SOC single point with density of states (4 atoms, 13×13×13 k-mesh): 9 s on 16 vCPUs (AMD EPYC).", "Together these used 10 vCPU-minutes."]}}